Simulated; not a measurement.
{"formula": "SrPd2F8", "space_group": "C2/m", "property": "dielectric response", "method": {"name": "r²SCAN finite displacements for the vibrations and the Born charges, by forces and Berry phases, and HSE06 perturbation theory for the electronic permittivity, at 0 K, in its magnetic order and averaged over that order's domains", "program": "dft", "known_error": "In our tests of this method on magnetic insulators in which HSE06 gave a value, most of them with a U, the electronic permittivity was typically 5% from the measured one (12 crystals, whose mean errors reached 10%), and the static one typically 7% (15, many measured at room temperature, whose mean errors reached 21%), but no tested crystal had a moment on a 4d or 5d metal."}, "notes": ["Perturbation theory here doesn't take r²SCAN with spin, so the electronic permittivity is HSE06's, on the same structure.", "The indices and the reflectance, at normal incidence, hold well below the gap and above the vibrations, and the polarisability is by Clausius and Mossotti's relation. A single permittivity is a mean over directions, and the single index and the reflectance follow from the mean electronic permittivity. The principal indices are listed lowest first, and the birefringence is their spread.", "Tensors have x along a and y in the plane of a and b, and a Born tensor is that of the atom at its site's listed position, with a row for each direction of the field. An element's sites are numbered in the structure's order.", "The listed frequencies are harmonic, at Γ and transverse, with each degenerate set given once. Stability away from Γ wasn't calculated.", "The remaining notes are on the crystal's structure and ground state.", "r²SCAN can choose the wrong magnetic order, or give one to a crystal that really has none."], "caution": "Some of these results are doubtful; see the notes after them.", "values": {"static_permittivity": 6.21, "electronic_permittivity": 2.92, "ionic_permittivity": 3.29, "refractive_index": 1.71, "principal_refractive_indices": [1.61, 1.641, 1.867], "birefringence": 0.257, "reflectance_below_the_gap": 0.069, "electronic_polarisability_Å3_per_formula_unit": 15.5, "static_permittivity_tensor": [[5.24, 0, -0.22], [0, 5.64, 0], [-0.22, 0, 7.76]], "electronic_permittivity_tensor": [[2.63, 0, -0.17], [0, 2.69, 0], [-0.17, 0, 3.45]], "born_charges_e": [{"site": "Sr", "mean": 2.89, "tensor": [[2.98, 0, -0.28], [0, 3.49, 0], [0, 0, 2.2]]}, {"site": "Pd", "mean": 2.79, "tensor": [[2.68, 0, -0.13], [0, 2.74, 0], [-0.22, 0, 2.95]]}, {"site": "F1", "mean": -1.05, "tensor": [[-2.06, 0, 0.17], [0, -0.49, 0], [0.05, 0, -0.61]]}, {"site": "F2", "mean": -1.22, "tensor": [[-1.15, 0, 0.2], [0, -0.19, 0], [0.27, 0, -2.33]]}, {"site": "F3", "mean": -0.98, "tensor": [[-0.48, -0.03, -0.05], [-0.15, -1.9, -0.26], [-0.05, -0.12, -0.55]]}], "infrared_active_frequencies_cm-1": [90, 92, 117, 122, 196, 207, 227, 234, 247, 265, 308, 417, 536, 555, 574], "permittivity_that_each_adds": [0.02, 0.54, 0.39, 0.32, 0.32, 0.12, 0.05, 0.07, 0.09, 0.0, 0.83, 0.02, 0.16, 0.07, 0.27], "other_optical_frequencies_cm-1": [85, 111, 118, 137, 138, 197, 230, 242, 246, 289, 318, 405, 524, 577, 595], "highest_polar_longitudinal_frequency_cm-1": 658}, "structure": {"cell": {"a": 9.781, "b": 7.66, "c": 4.47, "beta": 97.59}, "sites": [["Sr", "2a", 0, 0, 0], ["Pd", "4i", 0.3818, 0, 0.7285], ["F", "4i", 0.1836, 0, 0.696], ["F", "4i", 0.4097, 0, 0.2351], ["F", "8j", 0.1159, 0.2487, 0.2634]], "relaxed_in": "r²SCAN", "starting_structure": "a calculated one from the Alexandria database"}, "ground_state": {"method": "r²SCAN", "program": "dft", "energy_above_hull_meV_per_atom": 89, "magnetic_order": "antiferromagnetic"}, "notes_on_the_results": {"notes": ["Of the 3.29 that the ions add to the mean permittivity, 0.83 comes from the vibration at 308 cm⁻¹ (kinetic energy 80% F and 20% Pd), 0.54 from that at 92 cm⁻¹ (76% Sr and 16% Pd) and 0.39 from that at 117 cm⁻¹ (48% Sr and 42% F). The polar vibrations' mean frequency, weighted by what each adds and taken over inverse squares, is 153 cm⁻¹.", "The lowest optical vibration's kinetic energy is 96% F, and the highest one's 91% F.", "Where the gap without exact exchange is narrow or closed, as it is here, HSE06's electronic permittivity can be far off.", "The structure's symmetry forbids piezoelectricity.", "For comparison, the crystal was relaxed again and calculated wholly in PBEsol, with a U of 3.5 eV on Pd. Its volume there is 1.8% larger. Its gap on the k-mesh is then 1.74 eV. That gives a mean electronic permittivity of 3.78 and a static one of 6.99, with the lowest vibration at 74 cm⁻¹. That relaxation, and any run in PBEsol with phonons or Berry phases, count in this record's times, but not in its values.", "The remaining notes are on the crystal's structure and ground state.", "Without a U, the gap in r²SCAN of a compound with moments on an open d shell can be several times too narrow."]}, "run_times": {"this_property": ["r²SCAN finite-difference Γ-point phonons with their ground state (22 atoms, 72 k-points, spin-polarised): 12 min on 16 vCPUs (Intel Xeon).", "r²SCAN single point with Berry-phase polarisation, 34 runs (22 atoms, 150 k-points, spin-polarised): 30 s to 1.7 min each on 16 vCPUs, summing to 32 min.", "HSE06 single point (22 atoms, 36 k-points, spin-polarised): 2.4 min on 16 vCPUs (Intel Xeon).", "HSE06 DFPT permittivity and Born charges with their ground state (22 atoms, 36 k-points, further k-points of its own for the field's response, spin-polarised): 15 min on 32 vCPUs (Intel Xeon).", "PBEsol+U single point, 3 runs (22 atoms, spin-polarised): from 8 s (36 k-points) to 20 s (144 k-points) on 16 vCPUs (AMD EPYC), summing to 36 s.", "PBEsol+U single point, 2 runs (22 atoms, 3×3×3 k-mesh, spin-polarised, light settings): 14 s each on 4 vCPUs (AMD EPYC).", "PBEsol+U search for the lowest filling of the orbitals, 2 runs (22 atoms, 8 k-points, spin-polarised, light settings): 11 s each on 4 vCPUs (AMD EPYC).", "PBEsol+U relaxation (22 atoms, 36 k-points, spin-polarised, 7 steps): 12 s on 16 vCPUs (AMD EPYC).", "PBEsol+U single point with band energies, 3 runs (22 atoms, 144 k-points, spin-polarised): from 15 s (bands at 15 k-points) to 45 s (bands at 145 k-points) on 16 vCPUs (AMD EPYC), summing to 93 s.", "PBEsol+U DFPT Γ-point phonons, permittivity and Born charges with their ground state (22 atoms, 45 k-points, further k-points of its own for the field's response, spin-polarised): 2.7 min on 16 vCPUs (Intel Xeon).", "Together these used 22 vCPU-hours."]}}